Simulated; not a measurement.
{"formula": "Ba3YTe4", "space_group": "P2/c", "property": "orbital make-up of the electronic states", "method": {"name": "r²SCAN+rVV10, with Löwdin's projections of the states", "program": "our DFT code", "known_error": "In our tests on 61 crystals, our DFT code and VASP agreed within 0.05 eV on a centre and 1 point on a share nine times in ten, but another choice of orbitals often changes a share by 10 to 60% of itself, and typically moves a centre by 0.1 eV, or by 0.3 for an early metal's d and 0.7 for a metal's p."}, "notes": ["Our DFT code projects the states on free atoms' orbitals, made orthogonal by Löwdin's method, and our own script averages over energy, so counts and shares are approximate.", "A shell's centre is the mean energy of the middle 80% of its filled states, over all its element's atoms, and its marks are the means around their 10% and 90% points. Its count includes its share of the bonds, so a formally empty shell has one too.", "Energies are from the Fermi level, and states are counted down to −17 eV. A shell may have gaps between its marks, so its centre is a mean and needn't be a level. Weight in a distant band can pull a mark far out, and the centre too.", "Densities of states are of both spins, and are converged to about 5%, except beside narrow peaks and in dips. Those at the Fermi level are averaged over about 0.1 eV, so beside a steep edge they take in its tail.", "The rest of the states lies in shells that aren't named, such as most elements' outer s, or in no orbital, as between the atoms. Most metals' empty p shells aren't projected on, so their neighbours' counts and shares take in part of that weight.", "The empty d shell of Ba is projected on for the shares, and not for the counts.", "The d shells of Ba and Y are wide enough to take in part of the neighbours' states, so their weight in the filled states and at the Fermi level can be too high.", "These states are calculated without spin–orbit coupling, which would split Ba 5p and Te 5p."], "structure": {"cell": {"a": 8.346, "b": 9.587, "c": 8.215, "beta": 109.61}, "sites": [["Ba", "2e", 0, 0.123, 0.25], ["Ba", "2e", 0, 0.625, 0.25], ["Ba", "2f", 0.5, 0.3748, 0.25], ["Y", "2f", 0.5, 0.8782, 0.25], ["Te", "4g", 0.2643, 0.3572, 0.5169], ["Te", "4g", 0.2777, 0.1118, 0.9984]], "relaxed_in": "r²SCAN+rVV10", "starting_structure": "a calculated one from the Alexandria database"}, "values": {"filled_shells": {"Ba 5p": {"electrons_per_atom": 6.0, "centre_eV": -14.68, "lower_mark_eV": -15.0, "upper_mark_eV": -13.9}, "Y 4d": {"electrons_per_atom": 2.0, "centre_eV": null, "lower_mark_eV": null, "upper_mark_eV": -0.2}, "Te 5s": {"electrons_per_atom": 1.8, "centre_eV": -11.86, "lower_mark_eV": -13.1, "upper_mark_eV": -11.6}, "Te 5p": {"electrons_per_atom": 5.2, "centre_eV": -3.56, "lower_mark_eV": -4.6, "upper_mark_eV": -2.8}}, "states_at_the_fermi_level_per_eV_per_atom": 0.34, "mean_states_per_eV_per_atom_in_ranges_from_the_fermi_level": {"−1.5 to 0 eV": 0.084, "−0.3 to 0 eV": 0.27, "0 to 0.3 eV": 0.44, "0 to 1.5 eV": 0.72}, "shares_at_the_fermi_level_percent": {"Ba 5d": 53, "Y 4d": 35, "Te 5p": 7, "the rest": 5}, "states_at_the_fermi_level_per_eV_per_atom_of_its_element": {"Ba 5d": 0.48, "Y 4d": 0.94, "Te 5s": 0.002, "Te 5p": 0.045}}, "ground_state": {"method": "r²SCAN+rVV10", "program": "our DFT code", "energy_above_hull_meV_per_atom": 47, "magnetic_order": "none"}, "notes_on_the_results": {"notes": ["Part of Y 4d lies far down, among the s bands, which pull its lower mark down to −9.1 eV, and can pull its centre too, which comes out at −3.50 eV, so neither is given as a value.", "Within 1.5 eV of the Fermi level the density of states, per eV and atom and averaged over about 0.1 eV, is highest (1.15) at the upper end of that range. Unaveraged, it is under 0.002, as in a gap or a very light band, from about −2.34 to −0.69 eV."]}, "run_times": {"this_property": ["Our DFT code, r²SCAN+rVV10 single point with density of states, 2 runs (16 atoms, 100 k-points, 567-point k-mesh for the density of states): 65 s to 2.7 min each on 16 vCPUs.", "Of these, the runs added for the analysis of the shells (methods run: r²SCAN+rVV10) used 17 vCPU-minutes.", "Of these, the runs added for the analysis of the Fermi level (methods run: r²SCAN+rVV10) used 43 vCPU-minutes.", "A calculation may also rest on runs that weren't added for it."]}}